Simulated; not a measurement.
{"formula": "Al3O3(PO4)", "space_group": "R3m", "property": "elastic stiffness", "method": {"name": "r²SCAN, from the stresses under strains of about 1% with the atoms relaxed, at 0 K", "program": "dft", "known_error": "In our tests of r²SCAN on semiconductors and insulators without moments, the bulk modulus was typically 6% from the measured one (167 crystals), and the shear modulus 4%, mostly too high (57)."}, "notes": ["The constants are the independent ones, in Voigt's notation, with x along a and y in the plane of a and b.", "The first three moduli are a polycrystal's, as Hill's means of Reuss's and Voigt's bounds, and they give the sound speeds and the Debye temperature. The hydrostatic bulk modulus is a single crystal's, in the limit of zero pressure. The minimum conductivity is Cahill's estimate of what vibrations alone would carry in the same solid fully disordered, at high temperature, and isn't the crystal's.", "An elastically stable crystal can still have unstable vibrations.", "The remaining notes are on the crystal's structure and ground state.", "The gap in r²SCAN is typically 20 to 30% too narrow, by our tests."], "values": {"bulk_modulus_GPa": 188, "shear_modulus_GPa": 95.8, "young_modulus_GPa": 246, "poisson_ratio": 0.28, "elastically_stable": true, "elastic_constants_GPa": {"C11": 310, "C12": 119, "C13": 123, "C33": 347, "C44": 93.0, "C14": -10.1}, "density_g_per_cm3": 3.34, "hydrostatic_bulk_modulus_GPa": 188, "bulk_modulus_bounds_GPa": [188, 188], "shear_modulus_bounds_GPa": [95.2, 96.4], "universal_anisotropy_index": 0.07, "bulk_over_shear_modulus": 1.96, "young_moduli_along_x_y_z_GPa": [243, 243, 276], "linear_compressibilities_along_x_y_z_per_TPa": [1.89, 1.89, 1.55], "longitudinal_sound_speed_km_per_s": 9.73, "transverse_sound_speed_km_per_s": 5.36, "mean_sound_speed_km_per_s": 5.97, "debye_temperature_K": 822, "minimum_lattice_thermal_conductivity_W_per_m_K": 2.4}, "structure": {"cell": {"a": 7.701, "c": 6.509}, "sites": [["Al", "9b", 0.1272, 0.8728, 0], ["P", "3a", 0, 0, 0.5832], ["O", "3a", 0, 0, 0.8266], ["O", "9b", 0.2063, 0.7937, 0.7723], ["O", "9b", 0.2245, 0.7755, 0.188]], "relaxed_in": "r²SCAN", "starting_structure": "a calculated one, made by putting other elements into a structure from the Materials Project or the Crystallography Open Database and relaxing it with the learned potential PET-OMat"}, "ground_state": {"method": "r²SCAN", "program": "dft", "energy_above_hull_meV_per_atom": 18, "magnetic_order": "none"}, "run_times": {"this_property": ["r²SCAN relaxation in a fixed cell for the elastic constants, 4 runs (11 atoms, 160 k-points): from 9 s to 18 s (both of those: 5 steps) on 16 vCPUs (AMD EPYC), summing to 52 s."]}}